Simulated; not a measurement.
{"formula": "Rb2TiSi3O9", "space_group": "P6_3/m", "property": "Seebeck coefficient against doping and temperature", "of": {"carriers": "holes"}, "method": {"name": "Boltzmann equation at a constant relaxation time, on HSE06's bands with spin–orbit coupling, as our own script fitted them to its levels and r²SCAN's", "program": "The DFT code and BoltzTraP2 26.3.1", "known_error": "In our only tests with gaps over 1 eV in r²SCAN, on three oxides and TiCoSb, whose gaps reach 2.2 eV, it fell short of all 14 measured coefficients, typically by a third. Our checks add no k-points between the lines that a note describes, so a value can occasionally be off by several times what they show, above all where many bands cross near an edge, as in a supercell."}, "notes": ["Each mass is that of one parabolic band with as many holes and the same conductivity or Seebeck coefficient.", "The values without an axis are for grains of all orientations side by side.", "While one sign of carrier conducts, the coefficient depends on how the relaxation time changes with energy, and not on its length. The second set of values has scattering in proportion to the density of states, which in doped crystals missed measurements by more, nearly always falling short, and sometimes had the wrong sign.", "Doping only moves the Fermi level in the static crystal's bands, which is crude at 10²¹ per cm³. Phonon drag and polarons are left out, and whether the crystal can be so doped or so heated isn't calculated.", "The remaining notes are on the crystal's structure and ground state.", "In a wide-gap oxide of Ti, V, Nb, Ta, Mo or W, the gap in r²SCAN is typically 0 to 15% below the measured edge of absorption, by our tests."], "caution": "Some of these results are doubtful; see the notes after them.", "values": {"net_doping_per_cm3": [1e+18, 1e+19, 1e+20, 1e+21], "seebeck_coefficient_microvolt_per_K": {"300 K": [747, 548, 351, 163], "600 K": [822, 624, 425, 230], "900 K": [857, 658, 460, 262]}, "seebeck_coefficient_with_scattering_by_density_of_states_microvolt_per_K": {"300 K": [712, 514, 316, 124], "600 K": [794, 595, 397, 205], "900 K": [844, 645, 447, 253]}, "seebeck_coefficient_by_axis_microvolt_per_K": {"a": {"300 K": [763, 565, 368, 187], "600 K": [854, 655, 457, 262], "900 K": [883, 685, 486, 288]}, "c": {"300 K": [734, 536, 338, 142], "600 K": [785, 586, 388, 188], "900 K": [814, 615, 417, 217]}}, "conductivity_over_relaxation_time_1e18_per_ohm_m_s": {"300 K": [0.0065, 0.065, 0.64, 6.0], "600 K": [0.0052, 0.052, 0.52, 4.9], "900 K": [0.0044, 0.044, 0.44, 4.3]}, "conductivity_over_relaxation_time_by_axis_1e18_per_ohm_m_s": {"a": {"300 K": [0.0042, 0.042, 0.42, 4.1], "600 K": [0.0042, 0.042, 0.42, 4.2], "900 K": [0.0041, 0.041, 0.41, 4.1]}, "c": {"300 K": [0.011, 0.11, 1.1, 9.7], "600 K": [0.0072, 0.072, 0.71, 6.4], "900 K": [0.0051, 0.051, 0.5, 4.6]}}, "fermi_level_below_the_valence_band_top_eV": {"300 K": [-0.17, -0.11, -0.05, 0.03], "600 K": [-0.39, -0.27, -0.15, -0.02], "900 K": [-0.62, -0.45, -0.27, -0.08]}, "conductivity_mass_in_electron_masses": {"300 K": [4.4, 4.4, 4.4, 4.7], "600 K": [5.4, 5.4, 5.5, 5.7], "900 K": [6.3, 6.3, 6.4, 6.6]}, "seebeck_mass_in_electron_masses": {"300 K": [7.1, 7.1, 7.1, 6.9], "600 K": [6.4, 6.4, 6.3, 6.2], "900 K": [5.6, 5.6, 5.5, 5.4]}, "highest_power_factor_over_relaxation_time_1e10_W_per_m_K2_s": {"300 K": 16, "600 K": 26, "900 K": 30}, "doping_at_that_power_factor_per_cm3": {"300 K": 1e+21, "600 K": 1e+21, "900 K": 1e+21}, "seebeck_coefficient_at_that_power_factor_microvolt_per_K": {"300 K": 163, "600 K": 230, "900 K": 262}, "gap_of_these_bands_eV": 5.1}, "structure": {"cell": {"a": 6.905, "c": 9.99}, "sites": [["Rb", "4f", "1/3", "2/3", 0.0586], ["Ti", "2b", 0, 0, 0], ["Si", "6h", 0.3783, 0.1371, 0.25], ["O", "6h", 0.4962, 0.4117, 0.25], ["O", "12i", 0.0344, 0.788, 0.613]], "relaxed_in": "r²SCAN", "starting_structure": "a measured one from the Crystallography Open Database"}, "ground_state": {"method": "r²SCAN", "program": "dft", "energy_above_hull_meV_per_atom": 0, "magnetic_order": "none"}, "notes_on_the_results": {"notes": ["The bands are r²SCAN's, corrected by a fit to HSE06's own levels at 36 k-points. Near the edges the fit misses a point that is left out of it by about 1 meV, on average.", "The bands have a gap of 5.10 eV, against a gap of 3.77 eV in r²SCAN with spin–orbit coupling.", "Within 0.3 eV of their top, the valence bands have maxima at M (one valley), at a point near k = (0.23, 0.23, 0) (6 valleys, 0.14 eV lower) and at L (3 valleys, shared by 2 bands, 0.15 eV lower). Here k is in the reciprocal axes of the conventional cell. Valleys with a barrier of under 15 meV between them count as one. Where two bands cross, the interpolation can make the crossing look like a valley.", "The sums count the calculated bands' states within 1.2 eV of the band edges, with BoltzTraP2's limit on the Fermi function's argument (fd._FD_XMAX) set to 60. For the second set, our script finds the mean squared velocity at each energy in bins of 0.005 meV, on up to eight randomly shifted k-meshes.", "BoltzTraP2 interpolated the bands from 234 k-points that symmetry leaves distinct, and misses further points near the edges by about 1 meV. The crystal's lattice planes lie up to 10.0 Å apart, so each k-point near a band edge was put on a line of 16 across the zone, at right angles to those planes. As a check, the sums were repeated with lines of half as many, and with a Fourier series that is smoother from one line to the next, each time with other random shifts. That changes the given tables of Seebeck coefficients and conductivities by 2% or less, with a coefficient's size taken as at least 86 μV/K and at most 500.", "The highest power factor is sought among the dopings of 10¹⁷ to 10²¹ per cm³ that give the coefficient the carriers' own sign, and leave the Fermi level within 0.5 eV of the gap. At 300, 600 and 900 K it is still rising at one of those limits."]}, "run_times": {"this_property": ["r²SCAN+SOC single point with band energies, 5 runs (30 atoms, 48 k-points): from 17 s (bands at 24 k-points) to 73 s (bands at 58 k-points) on 16 vCPUs, summing to 3.0 min.", "Gaussian-process model of a hybrid's correction to the bands, 3 runs: 2 s each on 4 vCPUs (Intel Xeon), summing to 6 s.", "HSE06+SOC single point with band energies, 5 runs (30 atoms, 18 k-points, bands at 6 k-points, light settings): 3.0 to 9.1 min each on 32 vCPUs (Intel Xeon), summing to 24 min.", "r²SCAN+SOC single point with band energies, 2 runs (30 atoms, 48 k-points, bands at 64 k-points): 2.4 to 2.9 min each on 16 vCPUs (Intel Xeon).", "BoltzTraP2, band interpolation and Boltzmann transport, 3 runs (30 atoms, 22 bands): from 20 s (130 irreducible k-points) to 23 s (234 irreducible k-points) on 4 vCPUs (AMD EPYC), summing to 64 s.", "BoltzTraP2, band interpolation and search for valleys (30 atoms, 22 bands, 112 irreducible k-points): 2 s on 4 vCPUs (AMD EPYC).", "Together these used 15 vCPU-hours."]}}